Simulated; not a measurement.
{"formula": "BaGe2O5", "space_group": "Cmce", "property": "point defect", "of": {"defect": "K on Ba's site"}, "method": {"name": "DD-RSH-CAM supercell at one k-point, with the atoms held where r²SCAN left them after a search in PBEsol, and corrected for its size", "program": "VASP 6.6.1, with our DFT code for the band gap and the permittivities, and pydefect 0.10.1 for the correction", "known_error": "Four deep acceptors' levels were 0.4 to 1.2 eV deeper than measured."}, "notes": ["Charges from +1 to −1 were calculated, in a supercell of 96 atoms whose images lie 9.7 Å apart. There, at one mean-value k-point, away from Γ, VASP relaxed eight defect structures with PBEsol, and then, with r²SCAN, the best at each charge that the defect held. A relaxation stops, often at its first step in the second functional, once it is predicted to gain under 4 meV more in the first or 8 meV in the second, and that gain is counted. One that runs out of steps may have up to 50 meV left. The size correction (after Kumagai and Oba) uses a static permittivity of 11.1 to 14.9 by axis.", "Only the nearest neighbours are listed, so longer bonds may be left out.", "In our tests on nine oxides of Zn, Cd or main-group metals, DD-RSH-CAM's gap was always wider than the measured one, by 0.7 eV on average. So this gap may be too wide, and levels may lie nearer one edge or both than is given.", "The remaining notes are on the crystal's structure and ground state.", "The measured crystal that matches it was made under high pressure, and may be only metastable at normal pressure.", "The gap in r²SCAN is typically 20 to 30% too narrow, by our tests."], "caution": "Some of these results are doubtful; see the notes after them.", "values": {"host_band_gap_eV": 5.51, "stable_charges": [0, -1], "further_charges_may_be_stable": true, "transition_levels": [{"charges": "0/-1", "above_valence_band_eV": 2.06, "below_conduction_band_eV": 3.45}]}, "structure": {"cell": {"a": 5.546, "b": 9.874, "c": 14.359}, "sites": [["Ba", "8f", 0, 0.1629, 0.0806], ["Ge", "8f", 0, -0.0041, 0.359], ["Ge", "8f", 0, 0.1721, 0.8176], ["O", "8e", 0.25, 0.2536, 0.25], ["O", "8f", 0, -0.0055, 0.2386], ["O", "8f", 0, 0.1676, 0.3989], ["O", "16g", 0.2437, 0.0903, 0.9063]], "relaxed_in": "r²SCAN", "starting_structure": "a measured one from the Crystallography Open Database"}, "ground_state": {"method": "r²SCAN", "program": "our DFT code", "energy_above_hull_meV_per_atom": 29, "magnetic_order": "none"}, "notes_on_the_results": {"notes": ["VASP then ran DD-RSH-CAM on three of the defect's structures and on the perfect cell, with the atoms held. Those are the states that were stable in r²SCAN or might become so, and the hybrid hasn't tested any other charge. The valence-band top is the perfect cell's highest level, moved by r²SCAN's step from its k-point to the true top, and the gap of 5.5 eV is DD-RSH-CAM's by our DFT code. DD-RSH-CAM's share of exact exchange falls from 100% at short range to 26% at long range, which is the inverse of the crystal's electronic permittivity, and is half way between at 0.3 Å.", "As the Fermi level rises through the gap, the defect's charge goes from 0 to −1. (0/−1) lies 2.06 eV above the valence-band top and 3.45 eV below the conduction-band bottom. No positive state was found to be stable in the gap (but no starting structure put a second hole into the first one's distortion).", "Counting from the valence-band top, the study from r²SCAN's energies, in HSE06's gap of 3.9 eV, has (0/−1) at 1.13 eV. That puts (0/−1) 2.78 eV below HSE06's conduction-band bottom. That study's energy at a charge of 0 isn't plain r²SCAN's, whose self-interaction tends to spread a carrier. The trapped hole's energy is taken from its orbital, as calculated in the same structure without that carrier.", "At a charge of −1, it has 12 O at 2.80 to 3.09 Å and 3 Ge at 3.30 to 3.38 Å, where Ba had 12 O at 2.79 to 3.10 Å and 3 Ge at 3.34 to 3.40 Å. At a charge of 0, with one unpaired electron and 80% of the atoms' spin on one O, it has 12 O at 2.79 to 3.23 Å and 3 Ge at 3.29 to 3.40 Å, where Ba had 12 O at 2.79 to 3.10 Å and 3 Ge at 3.34 to 3.40 Å.", "At a charge of 0, DD-RSH-CAM leaves a force of 1.2 eV/Å, net of any in the perfect cell, on an atom, so that state might gain up to some tenths of an eV by relaxing. With self-interaction taken out, the study in r²SCAN traps a hole 1.13 eV from the valence-band top, at a charge of 0. Methods can differ by half an eV or more on such a carrier, even on one structure."]}, "run_times": {"this_property": ["Our DFT code, r²SCAN DFPT permittivity and Born charges with their ground state (32 atoms, 50 k-points, further k-points of its own for the field's response): 62 s on 16 vCPUs (AMD EPYC).", "Our DFT code, RPA@r²SCAN dielectric matrix at one q-point with its ground state (32 atoms, 3 k-points, 1,640 empty bands, 150 eV screening cutoff): 60 s on 16 vCPUs (AMD EPYC).", "Our DFT code, DD-RSH-CAM single point (32 atoms, 32 k-points): 3.3 min on 16 vCPUs (AMD EPYC).", "Our DFT code, r²SCAN single point (32 atoms, 32 k-points): 18 s on 4 vCPUs (AMD EPYC).", "Our DFT code, HSE06 single point (32 atoms, 32 k-points): 2.7 min on 16 vCPUs (AMD EPYC).", "Our DFT code, r²SCAN single point with band energies (32 atoms, 54 k-points, bands at 4 k-points): 33 s on 4 vCPUs (AMD EPYC).", "Our DFT code, r²SCAN DFPT Γ-point phonons, permittivity and Born charges with their ground state (32 atoms, 50 k-points, further k-points of its own for the field's response): 3.4 min on 16 vCPUs (AMD EPYC).", "pydefect, finite-size charge corrections, 17 runs: 2 to 5 s each on 4 vCPUs (AMD EPYC), summing to 50 s.", "Its runs, timed or not, include those on the perfect crystal, and the semilocal search for the defect's structures."]}}